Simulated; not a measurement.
{"formula": "SrMgCuSn2", "space_group": "I-4m2", "property": "relaxed structure and formation energy", "method": {"name": "r²SCAN", "program": "dft", "known_error": "On alloys and other crystals with few anions or none in our tests, it missed measured formation enthalpies by 0.05 eV per atom and volumes by 1.5% on average. Its competing phases and elements may have used any of our builds. Put on one zero, their energies agreed within 0.13 meV per atom in nine of ten, but about one magnetic run in fifty ended in another state."}, "notes": ["A learned potential took the relaxation's first steps, and DFT finished it. No distortion of lower symmetry was looked for, except any that an order of spins or orbitals brings, so the crystal may be unstable against one.", "The values with spin–orbit coupling rest on a further run, with no atom moved. All the others leave it out.", "The hull is built from a list of measured and predicted phases of these elements, in the same method. Most of those were relaxed by a learned potential and then loosely by DFT, which in a few left the potential's cell as it was.", "In our tests the cohesive energies of 22 transition metals missed by 0.4 eV per atom on average, and a compound carries its elements' errors in proportion.", "The states at the Fermi level are averaged over about 0.1 eV.", "The formation energy is relative to fcc Sr (ferromagnetic in r²SCAN, unlike the real metal; the moments lower that metal by about 8 meV per Sr atom), hcp Mg, fcc Cu and grey Sn.", "Our list of phases has no other structure of this formula, so none was compared.", "r²SCAN puts grey tin, the reference for Sn, about 0.1 eV per atom too far below white tin, the metal (against the real difference in Mehl et al., arXiv:2010.07168). So a metal's formation energy can be about 0.1 eV too high for each Sn atom, as our fit to measured intermetallics also finds, with a wide scatter. That changes its energy above the hull only where elemental Sn is a competing phase."], "structure": {"cell": {"a": 4.559, "c": 12.02}, "sites": [["Sr", "2a", 0, 0, 0], ["Mg", "2c", 0, 0.5, 0.25], ["Cu", "2d", 0, 0.5, 0.75], ["Sn", "4e", 0, 0, 0.3812]], "relaxed_in": "r²SCAN", "before_relaxation": {"source": "a calculated one from the Alexandria database", "space_group": "I-4m2", "cell": {"a": 4.598, "c": 12.073}, "sites": [["Sr", "2a", 0, 0, 0], ["Mg", "2c", 0, 0.5, 0.25], ["Cu", "2d", 0, 0.5, 0.75], ["Sn", "4e", 0, 0, 0.3807]]}}, "values": {"formation_energy_eV_per_atom": -0.4, "energy_above_hull_meV_per_atom": 47, "cohesive_energy_eV_per_atom": 3.18, "band_gap_eV": 0.0, "states_at_fermi_level_per_eV_per_atom": 0.22, "unenhanced_sommerfeld_coefficient_mJ_per_K2_per_mol_of_atoms": 0.52, "density_g_per_cm3": 5.49, "volume_Å3_per_atom": 24.98, "magnetic_order": "none", "formation_energy_with_spin_orbit_eV_per_atom": -0.401, "band_gap_with_spin_orbit_eV": 0.0, "states_at_fermi_level_with_spin_orbit_per_eV_per_atom": 0.22, "dimensions_of_bonding": 3, "is_polar": false, "nearest_neighbours_Å": {"Cu–Sn": 2.77, "Mg–Sn": 2.77, "Sr–Sn": 3.53}, "neighbours": {"Sr": "8 Sn at 3.53 Å, 4 Mg at 3.77 Å and 4 Cu at 3.77 Å", "Mg": "4 Sn at 2.77 Å, 4 Cu at 3.22 Å and 4 Sr at 3.77 Å", "Cu": "4 Sn at 2.77 Å, 4 Mg at 3.22 Å and 4 Sr at 3.77 Å", "Sn": "2 Mg at 2.77 Å, 2 Cu at 2.77 Å, 1 Sn at 2.86 Å and 4 Sr at 3.53 Å"}, "lowest_mixture_of_other_formulas": [{"formula": "SrCuSn2", "space_group": "Cmcm", "share_of_atoms": 0.4, "formation_energy_eV_per_atom": -0.466, "structure_is_from": "the Materials Project"}, {"formula": "Sr3Mg4Sn4", "space_group": "Immm", "share_of_atoms": 0.367, "formation_energy_eV_per_atom": -0.601, "structure_is_from": "Alexandria"}, {"formula": "MgCuSn", "space_group": "F-43m", "share_of_atoms": 0.167, "formation_energy_eV_per_atom": -0.189, "structure_is_from": "the Materials Project"}, {"formula": "MgCu4Sn", "space_group": "F-43m", "share_of_atoms": 0.067, "formation_energy_eV_per_atom": -0.118, "structure_is_from": "the Materials Project"}], "energy_above_that_mixture_meV_per_atom": 47}, "notes_on_the_results": {"notes": ["No moments survive from a start with parallel spins."]}, "run_times": {"relaxation_and_ground_state": ["The learned potential PET-MAD, first guess at the structure, which DFT may not use (5 atoms): 14 s on 4 vCPUs (AMD EPYC).", "r²SCAN single point, 4 runs (5 atoms): from 7 s (243 k-points, light settings) to 15 s (800 k-points) on 4 vCPUs (AMD EPYC), summing to 39 s.", "r²SCAN relaxation (5 atoms, 288 k-points, 5 steps): 14 s on 4 vCPUs (AMD EPYC).", "r²SCAN single point with band energies (5 atoms, 400 k-points, bands at 153 k-points): 22 s on 4 vCPUs (AMD EPYC).", "r²SCAN single point with density of states (5 atoms, 147 k-points, 1,176-point k-mesh for the density of states): 16 s on 4 vCPUs (AMD EPYC).", "r²SCAN+SOC single point with density of states (5 atoms, 147 k-points, 1,176-point k-mesh for the density of states): 15 s on 16 vCPUs (AMD EPYC).", "Together these used 11 vCPU-minutes."]}}